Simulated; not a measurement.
{"formula": "VZn3", "space_group": "P4/mmm", "property": "phonon-limited electrical resistivity", "method": {"name": "An attempt at harmonic phonons and their coupling to each spin's electrons by linear response in PBEsol, without spin–orbit coupling", "program": "dft", "known_error": "It leaves out magnons and disorder of the spins, and in our tests it gave 0.24 to 0.79 times the measured resistivities of seven magnets that are ordered at 300 K, and Fe's current a polarisation of 21%, against 77% measured in a film (arXiv:2412.20531)."}, "notes": ["It's in PBEsol since we don't run r²SCAN's linear response on magnets.", "The remaining notes are on the crystal's structure and ground state.", "r²SCAN can give a metal moments that are too large, or that the real one lacks, and can choose the wrong order."], "structure": {"cell": {"a": 3.877, "c": 3.698}, "sites": [["V", "1a", 0, 0, 0], ["Zn", "1c", 0.5, 0.5, 0], ["Zn", "2e", 0, 0.5, 0.5]], "relaxed_in": "r²SCAN", "starting_structure": "a measured one from the Crystallography Open Database"}, "values": {"resistivity_300K_microohm_cm": null}, "ground_state": {"method": "r²SCAN", "program": "dft", "energy_above_hull_meV_per_atom": 0, "magnetic_order": "antiferromagnetic"}, "notes_on_the_results": {"notes": ["No value is given. PBEsol loses its moments, so the response would be of another state than the ground state's. Either state may be the real one.", "The remaining notes are on the crystal's structure and ground state.", "The crystal's relaxation began in space group Pm-3m with 4 atoms in the primitive cell, and didn't keep that symmetry."]}, "run_times": {"this_property": ["PBEsol single point, 3 runs (8 atoms): from 7 s (72 k-points, spin-polarised) to 13 s (800 k-points, spin-polarised) on 4 vCPUs (AMD EPYC), summing to 31 s.", "PBEsol relaxation (8 atoms, 320 k-points, 5 steps): 12 s on 4 vCPUs (AMD EPYC).", "Together these used 2.9 vCPU-minutes."]}}